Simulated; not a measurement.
{"material": "P4₂/mnm Ti₂N(110) on C2/m Ni₃Sn₄(20-1)", "family": "joints between two conductors", "design": {"substrate": "Ni3Sn4", "film": "Ti2N", "fit": 1}, "method": "One abrupt interface between two stoichiometric slabs in vacuum, at 0 K, with the film strained to the substrate. Each crystal was relaxed beforehand in r²SCAN+rVV10 in VASP. The learned potential PET-MAD ranked its faces and endings, and with D3 chose the arrangement, and but for a ferromagnet set the film's thinning and inner displacements and each slab's far face, which DFT holds as they are. r²SCAN+rVV10 in our DFT code (PAW, 480 eV, dipole correction) relaxed up to 6 Å on each side of the interface, and the same atoms of each slab alone, for up to three pairs of endings. The values are those of the pair with the highest work of separation less what its two cuts cost in the potential.", "check_against_measurements": {"summary": "The works were compared with published values for 30 pairs. The 6 pairs of solid elements, whose values rest on estimated surface energies, were 0.27 J/m² off (root mean square), but the 24 of a metal on a carbide, nitride or boride, mostly measured as liquid drops and then raised by 28% (the median by which the solid metals' calculated surface energies exceed their liquids' measured surface tensions), were 1.3 J/m² too high on average, and their differences hardly beat predicting none (1.15 against 1.26 J/m²). The work functions of 41 faces, nearly all of elements, were 0.31 eV off, and 0.11 eV too low on average. Works between other compounds, and the distance, are unchecked. About a fifth of the library was added after this comparison: most of its magnets, ordered alloys and semimetals, every crystal of over 24 atoms, and those with Pr, Nd or a noble gas.", "properties": {"work of separation": {"bar": "missed, with an error in a change of 1.18 J/m², against a bar of 0.45 and 1.44 for predicting no change", "least_change_taken_as_resolved": "1.45 J/m²"}, "contact potential": {"bar": "missed, with an error in a change of 0.41 eV, against a bar of 0.30 and 0.82 for predicting no change", "least_change_taken_as_resolved": "0.45 eV"}}}, "known_limit": "Where a line on other endings gives only their values, their warnings weren't printed. Such an ending may have a field, charge in its bands, next to no gap or rearranged atoms, as about half of those in a test of junctions did.", "warnings": ["Nothing tests whether the two crystals would react, or whether this interface could be grown. Other faces, endings or oxygen contents can give very different values."], "substrate": {"formula": "Ni3Sn4", "space_group": "C2/m", "lattice_lengths_A": [12.135, 4.041, 5.201], "face": "(20-1)", "cells_in_the_ending": 1, "outer_planes_before_relaxing": "Sn, Ni at 0.3 Å, Ni at 0.7 Å, Ni at 1.2 Å", "bare_work_function_eV": 4.46}, "film": {"formula": "Ti2N", "space_group": "P4_2/mnm", "lattice_lengths_A": [4.933, 4.933, 3.024], "face": "(110)", "cells_in_the_ending": 1, "outer_planes_before_relaxing": "Ti, Ti at 0.7 Å, Ti₂N₂ at 2.1 Å", "bare_work_function_eV": 3.44}, "fit": "4 cells of Ti₂N(110) on 3 of Ni₃Sn₄(20-1), with [1-1-2] along [132], in 83.4 Å² and 159 atoms; the film is strained by +0.2% and −1.4% in the plane and +0.4% along its normal", "values": {"work_of_separation_J_per_m2": 3.72, "shortest_distance_across_A": 2.38, "contact_potential_eV": -1.02}, "standard_errors": {}, "definitions": {"work_of_separation_J_per_m2": "The energy to part the interface into two relaxed slabs, with the film still strained.", "shortest_distance_across_A": "The shortest distance between an atom of the substrate and one of the film.", "contact_potential_eV": "The film's work function less the substrate's, on the bare faces that join."}, "search": ["the learned potential PET-MAD, with D3's dispersion, relaxed 72 placings of 9 pairs of endings, and has a work of separation of 4.06 J/m² for this one", "Ni₃Sn₄ ends, before relaxing and in one cell of its face, in Sn, Ni at 0.3 Å, Ni at 0.7 Å, Ni at 1.2 Å", "Ti₂N ends, before relaxing and in one cell of its face, in Ti, Ti at 0.7 Å, Ti₂N₂ at 2.1 Å"], "other_endings": ["in the same DFT with Ti₂N ending in Ti, Ti₂N₂ at 1.4 Å, Ti at 2.8 Å, which ranks 0.40 J/m² behind: contact potential −0.78 eV and work of separation 3.33 J/m²", "in the same DFT with Ni₃Sn₄ ending in Sn, Sn at 1.3 Å, Ni at 1.7 Å, Ni at 2.1 Å, which ranks 0.45 J/m² behind: contact potential −0.94 eV and work of separation 3.28 J/m²"], "bonding": "shortest distance across 2.38 Å (Ti–Ni, the film's atom first); contacts within 1.17 times their covalent radii and 0.7 Å of both atoms' shortest: Ti–Ni 19.2 per nm² at 2.38–3.10 Å, Ti–Sn 20.4 per nm² at 2.71–3.19 Å", "structure": {"cell_A": [[6.061, 6.879, 0.0], [-6.061, 6.879, 0.0], [0.0, 0.0, 40.32]], "symbols": "Sn Sn Sn Ni Ni Ni Sn Sn Sn Sn Ni Ni Ni Sn Sn Sn Sn Ni Ni Ni Sn Sn Sn Sn Ni Ni Ni Sn Sn Sn Sn Ni Ni Ni Sn Sn Sn Sn Ni Ni Ni Sn Sn Sn Sn Ni Ni Ni Sn Sn Sn Sn Ni Ni Ni Sn Sn Sn Sn Ni Ni Ni Sn Ti Ti N N Ti Ti Ti Ti N N Ti Ti Ti Ti N N Ti Ti Ti Ti N N Ti Ti Ti Ti N N Ti Ti Ti Ti N N Ti Ti Ti Ti N N Ti Ti Ti Ti N N Ti Ti Ti Ti N N Ti Ti Ti Ti N N Ti Ti Ti Ti N N Ti Ti Ti Ti N N Ti Ti Ti Ti N N Ti Ti Ti Ti N N Ti Ti Ti Ti N N Ti Ti Ti Ti N N Ti Ti", "substrate_atoms": 63, "positions_from_the_learned_potential_A": [[-0.0, 9.24, 7.34], [-4.04, 4.74, 7.55], [-0.0, 13.69, 8.91], [0.0, 11.04, 9.32], [0.0, 8.27, 9.67], [-4.04, 5.6, 10.17], [2.02, 9.77, 10.3], [0.0, 11.95, 11.76], [-0.0, 7.4, 12.03], [2.02, 9.58, 13.34], [-0.0, 13.73, 13.67], [0.0, 11.03, 14.09], [-0.02, 8.31, 14.52], [-4.03, 5.61, 14.77], [2.02, 7.77, 16.09], [-0.0, 10.1, 16.45], [-3.88, 5.34, 17.64], [2.14, 9.55, 18.02], [-2.02, 6.88, 18.68], [0.26, 11.06, 18.9], [0.19, 8.38, 19.33], [2.02, 2.36, 7.34], [4.04, 4.74, 7.55], [2.02, 6.81, 8.91], [2.02, 4.16, 9.32], [-4.04, 8.27, 9.67], [4.04, 5.6, 10.17], [-2.02, 9.77, 10.3], [2.02, 5.07, 11.76], [-4.04, 7.4, 12.03], [-2.02, 9.58, 13.34], [2.02, 6.85, 13.67], [2.02, 4.15, 14.09], [-4.01, 8.31, 14.52], [4.04, 5.58, 14.92], [-2.02, 7.81, 16.23], [2.03, 3.22, 16.45], [4.04, 5.22, 18.08], [-2.02, 9.53, 18.27], [-5.93, 6.76, 18.36], [1.76, 4.18, 18.9], [-4.23, 8.38, 19.33], [-2.02, 2.36, 7.34], [-0.0, 4.74, 7.55], [-2.02, 6.81, 8.91], [-2.02, 4.16, 9.32], [4.04, 8.27, 9.67], [0.0, 5.6, 10.17], [0.0, 2.89, 10.3], [-2.02, 5.07, 11.76], [4.04, 7.4, 12.03], [-0.0, 2.7, 13.34], [-2.02, 6.85, 13.67], [-2.02, 4.15, 14.09], [4.04, 8.28, 14.46], [-0.01, 5.61, 14.77], [0.0, 0.9, 16.09], [-2.02, 3.17, 16.37], [-0.15, 5.34, 17.63], [-0.11, 2.67, 18.01], [1.89, 6.75, 18.36], [-2.02, 4.28, 19.24], [4.04, 8.27, 19.2], [4.05, 8.66, 32.76], [-2.02, 11.47, 32.76], [-0.5, 10.06, 32.98], [4.04, 6.62, 32.77], [5.56, 6.63, 31.48], [-0.5, 10.06, 30.82], [4.05, 5.22, 29.39], [4.04, 8.02, 29.39], [5.56, 6.63, 29.41], [-2.02, 10.06, 29.39], [-0.5, 10.07, 27.99], [5.56, 6.63, 27.35], [4.05, 8.67, 25.92], [-2.02, 11.47, 25.92], [-0.5, 10.07, 25.92], [4.05, 6.63, 25.92], [5.57, 6.71, 24.55], [-0.51, 9.88, 23.86], [4.05, 5.16, 22.72], [4.05, 7.92, 22.33], [5.57, 6.55, 22.54], [-2.02, 9.96, 22.43], [-0.53, 10.29, 21.1], [-0.54, 13.04, 20.55], [1.01, 1.78, 32.76], [1.01, 11.47, 32.76], [2.53, 10.06, 32.98], [-5.05, 6.62, 32.77], [-3.53, 6.63, 31.48], [2.53, 10.06, 30.82], [1.01, 12.1, 29.39], [-5.05, 8.02, 29.39], [-3.53, 6.63, 29.41], [1.02, 10.06, 29.39], [2.53, 10.07, 27.99], [-3.53, 6.63, 27.35], [1.01, 1.79, 25.92], [1.02, 11.47, 25.92], [2.53, 10.07, 25.92], [-5.05, 6.63, 25.92], [-3.51, 6.67, 24.48], [2.54, 9.93, 23.84], [1.01, 12.01, 22.68], [-4.99, 7.91, 22.33], [-3.51, 6.48, 22.39], [0.99, 9.97, 22.42], [2.46, 9.99, 20.95], [-3.72, 5.86, 20.41], [1.01, 8.66, 32.76], [1.01, 4.59, 32.76], [2.53, 3.18, 32.98], [1.01, 6.62, 32.77], [2.53, 6.63, 31.48], [2.53, 3.18, 30.82], [1.01, 5.22, 29.39], [1.01, 8.02, 29.39], [2.53, 6.63, 29.41], [1.02, 3.18, 29.39], [2.53, 3.19, 27.99], [2.53, 6.63, 27.35], [1.01, 8.67, 25.92], [1.02, 4.59, 25.92], [2.53, 3.19, 25.92], [1.01, 6.63, 25.92], [2.52, 6.71, 24.54], [2.54, 3.0, 23.86], [1.02, 5.13, 22.68], [0.96, 7.91, 22.32], [2.51, 6.55, 22.54], [1.03, 3.09, 22.41], [2.56, 3.41, 21.1], [2.57, 6.16, 20.55], [-2.02, 8.66, 32.76], [-2.02, 4.59, 32.76], [-0.5, 3.18, 32.98], [-2.02, 6.62, 32.77], [-0.5, 6.63, 31.48], [-0.5, 3.18, 30.82], [-2.02, 5.22, 29.39], [-2.02, 8.02, 29.39], [-0.5, 6.63, 29.41], [-2.02, 3.18, 29.39], [-0.5, 3.19, 27.99], [-0.5, 6.63, 27.35], [-2.02, 8.67, 25.92], [-2.02, 4.59, 25.92], [-0.5, 3.19, 25.92], [-2.02, 6.63, 25.92], [-0.52, 6.67, 24.48], [-0.51, 3.05, 23.84], [-2.01, 5.08, 22.51], [-2.02, 7.88, 22.19], [-0.52, 6.48, 22.39], [-2.02, 3.06, 22.34], [-0.43, 3.11, 20.95], [-0.31, 5.86, 20.41]], "relaxed_positions_A": [[-0.0, 9.24, 7.34], [-4.04, 4.74, 7.55], [-0.0, 13.69, 8.91], [0.0, 11.04, 9.32], [0.0, 8.27, 9.67], [-4.04, 5.6, 10.17], [2.02, 9.77, 10.3], [0.0, 11.95, 11.76], [-0.0, 7.4, 12.03], [2.02, 9.58, 13.34], [0.0, 13.73, 13.67], [0.0, 11.03, 14.09], [-0.02, 8.32, 14.5], [-4.03, 5.61, 14.81], [2.02, 7.78, 16.1], [-0.01, 10.11, 16.47], [-3.89, 5.35, 17.69], [2.14, 9.53, 18.03], [-2.02, 6.94, 18.76], [0.26, 11.04, 18.95], [0.25, 8.38, 19.41], [2.02, 2.36, 7.34], [4.04, 4.74, 7.55], [2.02, 6.81, 8.91], [2.02, 4.16, 9.32], [-4.04, 8.27, 9.67], [4.04, 5.6, 10.17], [-2.02, 9.77, 10.3], [2.02, 5.07, 11.76], [-4.04, 7.4, 12.03], [-2.02, 9.58, 13.34], [2.02, 6.85, 13.67], [2.02, 4.15, 14.09], [-4.02, 8.32, 14.5], [4.04, 5.59, 14.97], [-2.02, 7.81, 16.24], [2.03, 3.23, 16.47], [4.04, 5.19, 18.14], [-2.02, 9.49, 18.27], [-5.96, 6.75, 18.37], [1.76, 4.16, 18.95], [-4.29, 8.38, 19.41], [-2.02, 2.36, 7.34], [-0.0, 4.74, 7.55], [-2.02, 6.81, 8.91], [-2.02, 4.16, 9.32], [4.04, 8.27, 9.67], [0.0, 5.6, 10.17], [0.0, 2.89, 10.3], [-2.02, 5.07, 11.76], [4.04, 7.4, 12.03], [0.0, 2.7, 13.34], [-2.02, 6.85, 13.67], [-2.02, 4.15, 14.09], [4.04, 8.29, 14.44], [-0.01, 5.62, 14.81], [0.0, 0.9, 16.1], [-2.02, 3.17, 16.38], [-0.15, 5.35, 17.69], [-0.11, 2.65, 18.03], [1.92, 6.75, 18.37], [-2.02, 4.29, 19.24], [4.04, 8.31, 19.27], [4.04, 8.61, 32.83], [-2.02, 11.41, 32.83], [-0.5, 10.01, 33.06], [4.04, 6.57, 32.84], [5.56, 6.57, 31.55], [-0.5, 10.01, 30.89], [4.04, 5.17, 29.46], [4.04, 7.97, 29.46], [5.56, 6.57, 29.48], [-2.02, 10.01, 29.46], [-0.5, 10.02, 28.06], [5.56, 6.58, 27.42], [4.04, 8.62, 25.99], [-2.02, 11.41, 25.99], [-0.5, 10.02, 25.99], [4.04, 6.58, 25.99], [5.57, 6.66, 24.61], [-0.52, 9.88, 23.92], [4.04, 5.16, 22.76], [4.04, 7.92, 22.43], [5.57, 6.56, 22.6], [-2.02, 9.96, 22.46], [-0.52, 10.31, 21.15], [-0.52, 13.09, 20.6], [1.01, 1.73, 32.83], [1.01, 11.41, 32.83], [2.53, 10.01, 33.06], [-5.05, 6.57, 32.84], [-3.53, 6.57, 31.55], [2.53, 10.01, 30.89], [1.01, 12.05, 29.46], [-5.05, 7.97, 29.46], [-3.53, 6.57, 29.48], [1.01, 10.01, 29.46], [2.53, 10.02, 28.06], [-3.53, 6.58, 27.42], [1.01, 1.74, 25.99], [1.01, 11.41, 25.99], [2.53, 10.02, 25.99], [-5.05, 6.58, 25.99], [-3.52, 6.62, 24.55], [2.53, 9.92, 23.91], [1.01, 12.01, 22.71], [-5.0, 7.91, 22.41], [-3.51, 6.5, 22.44], [1.0, 9.97, 22.47], [2.46, 10.02, 21.02], [-3.7, 5.9, 20.45], [1.01, 8.61, 32.83], [1.01, 4.53, 32.83], [2.53, 3.13, 33.06], [1.01, 6.57, 32.84], [2.53, 6.57, 31.55], [2.53, 3.13, 30.89], [1.01, 5.17, 29.46], [1.01, 7.97, 29.46], [2.53, 6.57, 29.48], [1.01, 3.13, 29.46], [2.53, 3.14, 28.06], [2.53, 6.58, 27.42], [1.01, 8.62, 25.99], [1.01, 4.54, 25.99], [2.53, 3.14, 25.99], [1.01, 6.58, 25.99], [2.52, 6.66, 24.61], [2.54, 3.0, 23.92], [1.02, 5.13, 22.71], [0.97, 7.91, 22.41], [2.52, 6.56, 22.6], [1.03, 3.1, 22.47], [2.55, 3.43, 21.15], [2.55, 6.21, 20.6], [-2.02, 8.61, 32.83], [-2.02, 4.53, 32.83], [-0.5, 3.13, 33.06], [-2.02, 6.57, 32.84], [-0.5, 6.57, 31.55], [-0.5, 3.13, 30.89], [-2.02, 5.17, 29.46], [-2.02, 7.97, 29.46], [-0.5, 6.57, 29.48], [-2.02, 3.13, 29.46], [-0.5, 3.14, 28.06], [-0.5, 6.58, 27.42], [-2.02, 8.62, 25.99], [-2.02, 4.54, 25.99], [-0.5, 3.14, 25.99], [-2.02, 6.58, 25.99], [-0.52, 6.62, 24.55], [-0.5, 3.04, 23.91], [-2.02, 5.08, 22.54], [-2.02, 7.88, 22.27], [-0.52, 6.5, 22.44], [-2.02, 3.07, 22.4], [-0.43, 3.14, 21.02], [-0.33, 5.9, 20.45]], "largest_force_eV_per_A": 0.021}, "run_times": ["structure search with the learned potential PET-MAD and D3 (159 atoms): 416 s on 16 vCPUs (AMD EPYC).", "r²SCAN+rVV10 relaxation of a slab in our DFT code, 7 runs (63 to 159 atoms): 41 to 986 s each on 16 vCPUs (AMD EPYC, Intel Xeon).", "r²SCAN+rVV10 single point of a slab in our DFT code, 3 runs (159 atoms): 224 to 348 s each on 60 vCPUs (Intel Xeon).", "r²SCAN+rVV10 single point of a slab in our DFT code, 4 runs (63 to 96 atoms): 54 to 153 s each on 16 vCPUs (AMD EPYC, Intel Xeon)."]}